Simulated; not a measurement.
{"formula": "PtIn6Si2O9", "space_group": "Fm-3m", "property": "refractive index and optical absorption", "method": {"name": "r²SCAN by independent particles, moved to HSE06's gap, without excitons, local fields, phonons or spin–orbit coupling", "program": "dft", "known_error": "In our tests on 54 crystals with direct gaps over 1.2 eV, it missed the refractive index measured below the gap by 3% on average, while Abbe numbers were about a quarter too high, and absorption near the edge was often only half the measured."}, "notes": ["If this gap lies between the filled and the empty d levels of Pt, excitations within that shell can absorb light far below it.", "The onsets share the error of HSE06's gap. We have no test on such crystals, and in our tests on nine compounds of Pd, Pt or Ir without moments, none an oxide, fluoride or chloride, HSE06 missed the measured gap by 0.3 eV on average, either way.", "The remaining notes are on the crystal's structure and ground state.", "The gap of an oxide of Zn, Cd, In or tetravalent Sn in r²SCAN is often half the real one."], "caution": "Some of these results are doubtful; see the notes after them.", "structure": {"cell": {"a": 9.959}, "sites": [["Pt", "4a", 0, 0, 0], ["In", "24e", 0.2607, 0, 0], ["Si", "8c", 0.25, 0.25, 0.25], ["O", "4b", 0.5, 0.5, 0.5], ["O", "32f", 0.3451, 0.3451, 0.3451]], "relaxed_in": "r²SCAN", "starting_structure": "a guess, made by putting other elements into another crystal's structure, and relaxing or resizing it with learned potentials"}, "values": {"refractive_index_at_long_wavelengths": 2.4, "electronic_permittivity": 5.75, "refractive_index_at_589_nm": 2.58, "abbe_number": null, "onset_of_direct_absorption_at_1_per_μm_eV": 2.76, "onset_above_band_gap_eV": 0.06, "onset_of_direct_absorption_at_10_per_μm_eV": 3.24, "direct_absorption_at_589_nm_per_μm": 0, "efficiency_of_an_ideal_solar_cell_0.5_μm_thick_by_direct_absorption_percent": 7.5}, "ground_state": {"method": "r²SCAN", "program": "dft", "energy_above_hull_meV_per_atom": 0, "magnetic_order": "none"}, "notes_on_the_results": {"notes": ["Every transition is moved up by 0.50 eV, which makes the least direct gap 2.75 eV, as in HSE06. The band gap in HSE06 is 2.70 eV, and without phonons nothing is absorbed between the two.", "The transition across r²SCAN's least direct gap, at X, is allowed: its Kane energy 2|p|²/m is 1.55 eV, as a mean over polarisations. That is summed over the 2 transitions within about 0.03 eV of the lowest.", "Up to 10 eV, the mean ε₂, smoothed, has peaks of 12 at 4.2 eV, 4.6 at 6.5 eV and 5.3 at 9.2 eV.", "The index rises by 0.1968 from 656 to 486 nm, for an Abbe number of 8.1, which doesn't count, since the crystal absorbs at or near those wavelengths.", "Sunlight (AM1.5G) offers 4.0 mA/cm² above the band gap of 2.70 eV, of which a film 500 nm thick on a mirror, with no reflection at its front, absorbs 3.4. With only the radiative loss of a perfect absorber with that gap, a film's efficiency would be 7.5%.", "Spin–orbit coupling, which is left out, narrows the least direct gap by 0.08 eV, and may move the onsets by as much."]}, "run_times": {"this_property": ["HSE06 single point with band energies (18 atoms, 4×4×4 k-mesh, bands at 1 k-point): 35 s on 16 vCPUs (AMD EPYC).", "r²SCAN single point with independent-particle optics, 2 runs (18 atoms, 4×4×4 k-mesh): 11 s (1 k-point for the optics, 31 empty bands) and 86 s (59 empty bands) on 4 vCPUs (AMD EPYC).", "Together these used 16 vCPU-minutes."]}}